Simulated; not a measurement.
{"series": "Ions by the loss of X from In(OH2)X, in the gas", "what_changes": "the ligand X", "about": "These values are gathered from the members' own records, and the series may have further members that aren't given here. A pair of members is compared in the methods that have both. The methods disagree on it if two put it in opposite orders, each by more than any stated margin, and it's otherwise too close to tell if one is within that margin. Signs are counted likewise. A percentage is null where the mean size is within the margin. Agreement between methods doesn't show that they're right.", "quantities": [{"quantity": "the threshold at 0 K of dissociative attachment, with the electron on what is lost, in eV"}, {"quantity": "the threshold at 0 K of dissociative ionisation, in eV", "methods_and_checks": ["A threshold is the least energy that an electron has to bring for the parts at rest, with no barrier or resonance calculated, and a negative one means that the step gives out energy. Single points in PySCF, in a triple-zeta basis with diffuse functions (quadruple zeta for CCSD(T)), on ωB97X-D3(BJ) structures, with a shared spin–orbit shift and, unless the value is vertical, zero-point energy. A member may never have been made. Each ion has the lowest form that any start reached. Other isomers weren't searched for, and may lie lower. The check that follows covers only the members that are marked as within it. On 16 measured thresholds of dissociative ionisation (of halomethanes, three hydrides and three carbonyls), ωB97M-V is off by a mean of 0.25 eV (2.1%), which passes the limit of 3% that was set beforehand, as do its trends."], "members": [{"member": "e⁻ + InH(OH2) → In(OH2)⁺ + H + 2 e⁻ (X = H)", "ωB97M-V": 7.65, "PBE0-D3(BJ)": 7.58, "r²SCAN-D4": 7.71, "B2GP-PLYP-D3(BJ)": 7.48, "CCSD(T)": 7.62}, {"member": "e⁻ + InMe(OH2) → In(OH2)⁺ + CH3 + 2 e⁻ (X = Me)", "ωB97M-V": 7.36, "PBE0-D3(BJ)": 7.3, "r²SCAN-D4": 7.27, "B2GP-PLYP-D3(BJ)": 7.25, "CCSD(T)": 7.33}, {"member": "e⁻ + InCl(OH2) → In(OH2)⁺ + Cl + 2 e⁻ (X = Cl)", "ωB97M-V": 9.66, "PBE0-D3(BJ)": 9.67, "r²SCAN-D4": 9.81, "B2GP-PLYP-D3(BJ)": 9.6, "CCSD(T)": 9.61}], "agreement": {"margin": 0.05, "all methods": {"on_each_member's_sign": {"agree": 3, "disagree": 0}, "on_each_pair's_order": {"agree": 3, "disagree": 0}}, "PBE0-D3(BJ) against ωB97M-V": {"on_each_member's_sign": {"agree": 3, "disagree": 0}, "on_each_pair's_order": {"agree": 3, "disagree": 0}, "mean_difference": -0.04, "mean_absolute_difference_as_percent_of_the_mean_size": 0.6, "mean_absolute_difference_in_changes_between_members_as_percent_of_their_mean_size": 3.5}, "r²SCAN-D4 against ωB97M-V": {"on_each_member's_sign": {"agree": 3, "disagree": 0}, "on_each_pair's_order": {"agree": 3, "disagree": 0}, "mean_difference": 0.04, "mean_absolute_difference_as_percent_of_the_mean_size": 1.2, "mean_absolute_difference_in_changes_between_members_as_percent_of_their_mean_size": 10.4}, "B2GP-PLYP-D3(BJ) against ωB97M-V": {"on_each_member's_sign": {"agree": 3, "disagree": 0}, "on_each_pair's_order": {"agree": 3, "disagree": 0}, "mean_difference": -0.113, "mean_absolute_difference_as_percent_of_the_mean_size": 1.4, "mean_absolute_difference_in_changes_between_members_as_percent_of_their_mean_size": 4.8}, "CCSD(T) against ωB97M-V": {"on_each_member's_sign": {"agree": 3, "disagree": 0}, "on_each_pair's_order": {"agree": 3, "disagree": 0}, "mean_difference": -0.0367, "mean_absolute_difference_as_percent_of_the_mean_size": 0.4, "mean_absolute_difference_in_changes_between_members_as_percent_of_their_mean_size": 0.9}}}, {"quantity": "the threshold at 0 K of dissociative attachment, with the electron on what remains, in eV"}]}